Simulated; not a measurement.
{"formula": "C9H7BrN2O4", "space_group": "P2_1", "property": "Bader charges", "method": {"name": "r²SCAN+rVV10, with Bader's analysis of the density", "program": "our DFT code", "known_error": "In our tests on over 100 crystals, our DFT code's and VASP's mean charges of an element differed by 0.01 e in the median, and by about 0.3 e at most, in perchlorates, where our DFT code's match a calculation with all the electrons."}, "notes": ["Sites are numbered by element in the order of the structure's list, and are given only where an element's atoms differ by 0.05 e or more.", "A Bader charge is not an oxidation state: in a salt it's usually smaller, and in an alloy it also counts how the atoms share the space.", "Our own script averages the atoms' charges, and gives any maximum of the density on a bond between two like atoms of a non-metal or metalloid to those atoms.", "The remaining notes are on the crystal's structure and ground state.", "In a crystal of molecules, the gap in r²SCAN+rVV10 was typically 35 to 45% narrower than by G₀W₀ in our tests."], "values": {"mean_charges_e": {"C": 0.3, "H": 0.24, "O": -0.84, "N": -0.45, "Br": -0.08}, "charges_of_unlike_sites_e": {"C1": 1.58, "C2": 0.36, "C3": 0.01, "C4": 0.58, "C5": -0.01, "C6": 0.02, "C7": -0.11, "C8": 0.02, "C9": 0.22, "H1": 0.64, "H2": 0.5, "H3": 0.09, "H4": 0.11, "H5": 0.14, "H6": 0.08, "H7": 0.11, "O1": -1.25, "O2": -1.15, "O3": -0.46, "O4": -0.51, "N1": -1.33, "N2": 0.43}, "mean_basin_volumes_Å3": {"C": 9.0, "H": 5.2, "O": 16.7, "N": 10.9, "Br": 36.3}}, "structure": {"cell": {"a": 7.343, "b": 6.267, "c": 10.592, "beta": 89}, "sites": [["C", "2a", 0.0937, 0, 0.1243], ["C", "2a", 0.1419, 0.8877, 0.3252], ["C", "2a", 0.1483, 0.7627, 0.4327], ["C", "2a", 0.1741, 0.1916, 0.1967], ["C", "2a", 0.2084, 0.0965, 0.3239], ["C", "2a", 0.2233, 0.8521, 0.541], ["C", "2a", 0.2891, 0.0599, 0.5383], ["C", "2a", 0.2849, 0.1852, 0.4296], ["C", "2a", 0.3394, 0.2855, 0.1277], ["H", "2a", -0.0083, 0.3731, 0.1199], ["H", "2a", 0.0245, 0.6908, 0.1831], ["H", "2a", 0.0948, 0.6016, 0.4341], ["H", "2a", 0.226, 0.7613, 0.6279], ["H", "2a", 0.3049, 0.3203, 0.0298], ["H", "2a", 0.3374, 0.3469, 0.4295], ["H", "2a", 0.3892, 0.4287, 0.174], ["O", "2a", 0.0489, 0.0105, 0.014], ["O", "2a", 0.0383, 0.3512, 0.2057], ["O", "2a", 0.3515, 0.6955, 0.8674], ["O", "2a", 0.4529, 0.9423, 0.1041], ["N", "2a", 0.0738, 0.8362, 0.2063], ["N", "2a", 0.4937, 0.1304, 0.1212], ["Br", "2a", 0.3758, 0.1886, 0.6883]], "relaxed_in": "r²SCAN+rVV10", "starting_structure": "a measured one from the Crystallography Open Database"}, "ground_state": {"method": "r²SCAN+rVV10", "program": "our DFT code", "energy_above_hull_meV_per_atom": 386, "magnetic_order": "none"}, "notes_on_the_results": {"notes": ["The remaining notes are on the crystal's structure and ground state.", "Its volume ends 7% smaller than in the measured structure from which it began. The calculation leaves out thermal and zero-point expansion."]}, "run_times": {"this_property": ["Our DFT code, r²SCAN+rVV10 single point with Bader charges (46 atoms, 80 k-points): 37 s on 16 vCPUs (Intel Xeon)."]}}